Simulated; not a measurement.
{"formula": "C2H2BClF3N", "space_group": "P-1", "property": "band gap", "method": {"name": "HSE06, without phonons or spin–orbit coupling, but for the values that name the coupling", "program": "dft", "known_error": "In our tests on crystals of molecules or rare-gas atoms, HSE06's gap was 2 to 4.6 eV narrower than our G₀W₀'s and 3.8 narrower than one measured band gap, though 0.3 above one edge of absorption."}, "notes": ["Coordinates of k are in the reciprocal axes of the conventional cell."], "structure": {"cell": {"a": 7.341, "b": 7.365, "c": 9.03, "alpha": 104.08, "beta": 90.4, "gamma": 90.66}, "sites": [["C", "2i", 0.139, 0.2342, 0.4724], ["C", "2i", 0.1874, 0.7604, 0.9449], ["C", "2i", 0.3058, 0.2123, 0.5508], ["C", "2i", 0.3569, 0.7357, 0.8637], ["H", "2i", 0.0408, 0.3059, 0.5562], ["H", "2i", 0.086, 0.0973, 0.4115], ["H", "2i", 0.4333, 0.6244, 0.8952], ["H", "2i", 0.4351, 0.8665, 0.8919], ["B", "2i", 0.1256, 0.2056, 0.8869], ["B", "2i", 0.3837, 0.8009, 0.2813], ["N", "2i", 0.0533, 0.78, 0.0101], ["N", "2i", 0.4383, 0.1966, 0.6133], ["Cl", "2i", 0.1833, 0.3698, 0.3377], ["Cl", "2i", 0.3133, 0.6739, 0.6634], ["F", "2i", 0.0944, 0.0559, 0.7629], ["F", "2i", 0.139, 0.3723, 0.8441], ["F", "2i", 0.2358, 0.8109, 0.3755], ["F", "2i", 0.27, 0.1755, 0.9745], ["F", "2i", 0.3895, 0.6346, 0.1715], ["F", "2i", 0.3975, 0.9551, 0.2213]], "relaxed_in": "r²SCAN+rVV10", "starting_structure": "a measured one from the Crystallography Open Database"}, "values": {"band_gap_eV": 6.26, "gap_type": "direct", "valence_top_at": "zone-boundary point k = (0, 0.5, 0)", "conduction_bottom_at": "zone-boundary point k = (0, 0.5, 0)", "least_direct_gap_eV": 6.26, "band_gap_with_spin_orbit_eV": 6.26}, "ground_state": {"method": "r²SCAN+rVV10", "program": "dft", "energy_above_hull_meV_per_atom": 206, "band_gap_eV": 5.04, "magnetic_order": "none"}, "notes_on_the_results": {"notes": ["The conduction bands are as low at a point near k = (0.07, −0.52, 0.12), to within 0.01 eV.", "Spin–orbit coupling doesn't change the gap in r²SCAN on this structure, and so is taken not to change HSE06's.", "The remaining notes are on the crystal's structure and ground state.", "Its volume ends 9% smaller than in the measured structure from which it began. The calculation leaves out thermal and zero-point expansion."]}, "run_times": {"this_property": ["HSE06 single point with band energies (40 atoms, 18 k-points, bands at 7 k-points): 59 s on 16 vCPUs (Intel Xeon).", "r²SCAN single point, 2 runs (40 atoms): 12 s (3×3×3 k-mesh) and 20 s (90 k-points) on 16 vCPUs (Intel Xeon).", "r²SCAN single point with band energies, 2 runs (40 atoms, 3×3×3 k-mesh): 14 s (bands at 108 k-points) and 20 s (bands at 47 k-points) on 16 vCPUs.", "r²SCAN+SOC single point with band energies (40 atoms, 3×3×3 k-mesh, with a search for the band edges over many further k-points): 15 s on 16 vCPUs (AMD EPYC).", "Together these used 37 vCPU-minutes.", "Of these, the runs added for a study of the band edges with spin–orbit coupling (methods run: r²SCAN, r²SCAN+SOC) used 22 vCPU-minutes.", "A calculation may also rest on runs that weren't added for it."]}}